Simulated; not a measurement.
{"formula": "EuF2", "space_group": "Fm-3m", "property": "relaxed structure and ground state", "method": {"name": "PBEsol", "program": "dft", "in_general": "The crystal is relaxed with density functional theory in a plane-wave PAW code, using PBEsol, a GGA functional, with spin. DFT starts from a learned potential's guess (PET-MAD or PET-OMat) where that lies near the starting structure, and from the starting structure too where the guess goes far. A few collinear magnetic orders are tried wherever a moment survives, and the relaxation keeps the starting symmetry unless such an order lowers it. All this is at 0 K, for perfectly ordered crystals, without zero-point energy, spin–orbit coupling, a Hubbard U or long-range dispersion forces.", "caveats": ["PBEsol puts Eu's filled 4f levels too high, which narrows the gap of a compound of divalent Eu or closes it, and its volume can be 10% too small.", "The ground state's runs didn't search the filling of the open d or f shell, so a state of lower energy, perhaps with a gap, may have been missed."]}, "notes": ["PBEsol puts Eu's filled 4f levels too high, which narrows the gap of a compound of divalent Eu or closes it, and its volume can be 10% too small."], "caution": "Some of these results are doubtful; see the notes after them.", "structure": {"cell": {"a": 5.761}, "sites": [["Eu", "4a", 0, 0, 0], ["F", "8c", 0.25, 0.25, 0.25]], "relaxed_in": "PBEsol", "starting_structure": "a measured one from the Crystallography Open Database", "before_relaxation": {"space_group": "Fm-3m", "cell": {"a": 5.796}, "sites": [["Eu", "4a", 0, 0, 0], ["F", "8c", 0.25, 0.25, 0.25]]}}, "values": {"volume_Å3_per_atom": 15.93, "density_g_per_cm3": 6.6, "formation_energy_eV_per_atom": -3.776, "band_gap_eV": 0.0, "magnetic_order": "ferromagnetic", "net_spin_moment_μB_per_formula_unit": 7.0, "largest_atomic_spin_moment_μB": 6.71}, "measured": ["Measured at an unlisted temperature: a = 5.796 Å (Naturwissenschaften 26, 495, 1938; COD 1010395). Cells that old were often given in kX units, and so may be 0.2% too short. The relaxed volume is 1.8% smaller."], "notes_on_the_results": {"notes": ["Relaxed EuF₂: space group Fm-3m, 3 atoms in the primitive cell, 15.93 Å³ per atom, 6.60 g/cm³", "Neighbours: Eu has 8 F at 2.49 Å [EuF₈ cube]. F has 4 Eu at 2.49 Å.", "Formation energy: −3.776 eV per atom, from bcc Eu (space group Im-3m, antiferromagnetic in PBEsol) and F₂ molecules.", "Magnetism: ferromagnetic, with a net moment of 7.00 μB per formula unit (μ₀M = 1.707 T). The moments within atomic spheres, whose radii are about 0.4 of each atom's shortest bond and so grow with it, are Eu 6.71 μB.", "This is the lowest state found from 12 collinear starts. On the structure relaxed from parallel spins, rougher runs with fewer k-points give the states these energies in meV per Eu, by the share of Eu–Eu pairs that are opposed: parallel, 0; 2/3 at 4.07 Å and none at 5.76 Å, +3.1; half at 4.07 Å and all at 5.76 Å, +3.3; 2/3 at 4.07 Å and 1/3 at 5.76 Å, +3.9. With the full k-points, and relaxed only where that promised a gain, the best other state lies 4.7 meV per Eu higher.", "Band gap (PBEsol): none, as the valence and conduction bands overlap, by at least 0.09 eV. The density of states at the Fermi level, averaged over about 0.1 eV, is 0.21 per eV per atom. Its spin polarisation is 98%, in favour of the majority spin. It is on the verge of being a half-metal, and isn't counted as one: the minority spin has a gap of 7.00 eV, with the Fermi level within 0.05 eV of its upper edge. But PBEsol puts europium's filled 4f states too high, which often closes a gap, and makes what is said of the two spins unreliable. The electrons here nearly fill whole bands, so the real crystal may well be a semiconductor."], "on_the_method": {"caveats": ["The density of states at the Fermi level, averaged over about 0.1 eV, is 0.21 per eV per atom. Its spin polarisation is 98%, in favour of the majority spin. It is on the verge of being a half-metal, and isn't counted as one: the minority spin has a gap of 7.00 eV, with the Fermi level within 0.05 eV of its upper edge. But PBEsol puts europium's filled 4f states too high, which often closes a gap, and makes what is said of the two spins unreliable."]}}, "run_times": {"this_calculation": ["PBEsol single point, 17 runs (spin-polarised): from 1 s (3 atoms, 6×6×6 k-mesh, light settings) to 40 s (6 atoms, 2,048 k-points) on 4 vCPUs (Intel Xeon), summing to 98 s.", "PBEsol single point (12 atoms, 1,024 k-points, spin-polarised): 25 s on 16 vCPUs (Intel Xeon).", "PBEsol relaxation, 2 runs (3 atoms, spin-polarised, 4 steps): 7 s (9×9×9 k-mesh) and 29 s (16×16×16 k-mesh) on 4 vCPUs (Intel Xeon).", "PBEsol single point with band energies, 4 runs (3 atoms, 16×16×16 k-mesh, spin-polarised): from 7 s (bands at 12 k-points) to 14 s (bands at 467 k-points) on 4 vCPUs (Intel Xeon), summing to 40 s.", "Together these used 18 vCPU-minutes."]}}